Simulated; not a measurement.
{"molecule": "Ir(NH2)", "what": "The cross section and rate for the ionisation of amidoiridium by electrons, with its polarisability, in the gas", "formula": "H2IrN", "ligands": {"NH2": "amido"}, "about": "Each species is calculated as one molecule in vacuum, in its lowest form found. Molecules are chosen to fill series, and some have never been made.", "series": ["The ions of M(NH2), in the gas", "The ions of IrX, in the gas", "The ions of IrFₙ(NH2), in the gas", "The ions of IrClₙ(NH2), in the gas", "The ions of Ir(NH2)ₙ, in the gas"], "method": {"structure": "The lowest form found of the neutral, a triplet, from starts that the learned potential OrbMol-v2 proposed. It was relaxed in ωB97X-D3(BJ), in PySCF.", "cross_section": "The binary-encounter-Bethe (BEB) model of Kim and Rudd (Phys. Rev. A 50, 3954), a formula with no fitted constant, on the binding and kinetic energies of Hartree–Fock orbitals from PySCF 2.15.1. Those are in def2-TZVP. The level with the largest share (99%) of the orbital that ωB97X-D3(BJ)'s ion lacks is moved to ωB97M-V's vertical ionisation energy, as is any that lies above that, and the others keep Hartree–Fock's energies, which are often too deep. The rates depend strongly on those levels, so they're rougher than the peak. It's the total over all the ions that a collision gives, but leaves out excitation followed by autoionisation. Orbitals of like energies are listed together. Atoms beyond Ne have that basis uncontracted, and SBKJC core potentials, after Huo and Kim (Chem. Phys. Lett. 319, 576). Ionisation from those cores is left out.", "on_G₀W₀'s_levels": "The same sum, on ωB97X-D3(BJ)'s orbitals in that basis, with their binding energies from PySCF's G₀W₀ (density-fitted, by analytic continuation), and with no level moved. Each estimates a band of the photoelectron spectrum, without spin–orbit coupling, though beyond about 20 eV a real band often breaks up into satellites. Levels that DFT puts deeper than 40 eV only keep DFT's energies, and are marked so. A level's make-up is Löwdin's, in the free atoms' orbitals. Each spin has levels of its own, which only roughly stand for the ion's multiplets.", "dipole_and_polarisability": "ωB97M-V without its VV10 term, in PySCF, with all electrons in x2c-TZVPPall and diffuse functions. The polarisability is the electronic part alone, from the dipole in small static fields."}, "checks_against_measurements": ["On 1 measured peak cross section of a transition metal's compound, BEB on Hartree–Fock's levels is off by 0.30 Å² (2.0%), but that is too few to judge. BEB on G₀W₀'s levels is off by 9.7%.", "The rates, and the cross sections away from the peak, aren't checked.", "On 23 measured first photoelectron bands of transition metals' compounds (mostly closed shells), G₀W₀ is off by a mean of 0.25 eV (2.6%) and at most 0.7 eV, which passes the limit of 5% that was set beforehand. Their deeper levels aren't checked.", "On 16 measured polarisabilities (of hydrides, halides, three metallocenes and OsO4), ωB97M-V is off by a mean of 0.31 Å³ (3.6%), which passes the limit of 6% that was set beforehand, as do its trends. It had no case like this one, so this counts as unchecked."], "doubts": ["Some of these results are doubtful; see the notes after them."], "vertical_ionisation_energy_eV": {"ωB97M-V": 8.03, "PBE0-D3(BJ)": 7.95, "r²SCAN-D4": 8.05, "B2GP-PLYP-D3(BJ)": 8.06, "CCSD(T)": 8.12}, "Hartree–Fock_orbitals_[binding_eV,kinetic_eV,electrons]": [[7.5, 28.1, 1, "moved to the ionisation energy"], [9.2, 35.0, 1], [9.6, 52.6, 1], [10.1, 58.0, 2], [10.5, 37.9, 1], [11.4, 59.5, 2], [12.3, 60.3, 1], [14.2, 51.4, 1], [15.4, 45.6, 1], [15.7, 47.2, 1], [17.8, 35.9, 2], [29.9, 51.2, 2], [63.7, 60.6, 2], [64.7, 60.3, 1], [68.0, 59.9, 3], [112.0, 46.0, 1], [114.9, 45.4, 1], [422.9, 601.9, 2]], "BEB_cross_section_Å²": {"10 eV": 0.325, "12 eV": 1.11, "15 eV": 2.45, "20 eV": 4.46, "30 eV": 7.01, "50 eV": 8.89, "70 eV": 9.2, "100 eV": 8.91, "200 eV": 7.12, "500 eV": 4.23, "1000 eV": 2.58}, "its_peak": {"eV": 71, "Å²": 9.2}, "BEB_rate_coefficient_for_Maxwellian_electrons_m³_per_s": {"kT = 2 eV": {"value": 5.4e-16, "with_the_methods'_highest_and_lowest_ionisation_energies": [5.3e-16, 5.5e-16]}, "kT = 3 eV": {"value": 3.4e-15, "with_the_methods'_highest_and_lowest_ionisation_energies": [3.4e-15, 3.5e-15]}, "kT = 5 eV": {"value": 1.8e-14, "with_the_methods'_highest_and_lowest_ionisation_energies": [1.8e-14, 1.8e-14]}, "kT = 10 eV": {"value": 7.6e-14, "with_the_methods'_highest_and_lowest_ionisation_energies": [7.6e-14, 7.6e-14]}}, "on_G₀W₀'s_levels": {"G₀W₀_levels_[binding_eV,kinetic_eV,electrons,make-up]": [[7.7, 31.4, 1, "56% Ir 6s, 41% Ir 5d"], [8.3, 56.6, 3, "81% Ir 5d"], [8.6, 32.9, 1, "55% Ir 6s, 40% Ir 5d"], [9.2, 57.6, 1, "100% Ir 5d"], [9.4, 58.1, 1, "94% Ir 5d"], [9.8, 58.5, 1, "100% Ir 5d"], [10.3, 41.4, 1, "72% N 2p, 27% Ir 5d"], [12.0, 47.2, 1, "50% N 2p, 50% Ir 5d"], [14.6, 47.3, 2, "62% N 2p, 24% Ir 5d"], [16.9, 36.7, 2, "64% N 2p, 30% H 1s"], [26.4, 52.5, 2, "64% N 2s, 29% H 1s"], [58.1, 60.8, 3, "99% Ir 5p", "DFT's"], [59.6, 60.5, 3, "99% Ir 5p", "DFT's"], [102.0, 46.8, 2, "99% Ir 5s", "DFT's"], [392.4, 601.4, 2, "100% N 1s", "DFT's"]], "BEB_cross_section_Å²": {"8 eV": 0.0431, "10 eV": 0.863, "12 eV": 2.1, "15 eV": 3.83, "20 eV": 6.2, "30 eV": 9.01, "50 eV": 10.9, "70 eV": 11.2, "100 eV": 10.7, "200 eV": 8.41, "500 eV": 4.94, "1000 eV": 2.99}, "its_peak": {"eV": 66, "Å²": 11.2}, "BEB_rate_coefficient_for_Maxwellian_electrons_m³_per_s": {"kT = 2 eV": 1e-15, "kT = 3 eV": 5.7e-15, "kT = 5 eV": 2.6e-14, "kT = 10 eV": 1e-13}, "agreement": "Its first level, at 7.65 eV, is 4% below ωB97M-V's vertical ionisation energy without its spin–orbit shift. Its peak is 21% above that on Hartree–Fock's levels, and its rate at kT = 3 eV is 67% above theirs."}, "in_ωB97M-V": {"dipole_moment_D": 0.08, "mean_polarisability_Å³": 8.54}, "atoms_in_ωB97X-D3(BJ)_Å": "Ir 0.000 0.000 0.000; N 1.739 -0.001 -0.638; H 2.417 0.699 -0.378; H 2.095 -0.714 -1.256", "notes_on_the_results": {"doubts": ["The lowest state of Ir(NH2)⁺ at the neutral's structure differs from the neutral's by more than one electron's orbital, so a spectrum's first strong band may be another's."]}, "run_times": ["ωB97X-D3(BJ) relaxations of a neutral species, with its vibrations, and its single points in four functionals and with spin–orbit coupling, and its ions at that structure, its Hartree–Fock orbitals and its dipole in small fields, in PySCF (4 atoms): 628 s on 4 vCPUs (AMD EPYC).", "ωB97X-D3(BJ) single points of a neutral and its cation, with the neutral's Hartree–Fock orbitals and G0W0 levels, in PySCF (4 atoms): 22 s on 4 vCPUs (AMD EPYC)."]}